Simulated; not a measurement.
{"formula": "Y3ZrS6", "space_group": "R-3", "property": "relaxed structure and formation energy", "method": {"name": "r²SCAN", "program": "dft", "known_error": "On compounds other than oxides and halides in our tests, it missed measured formation enthalpies by 0.06 eV per atom and volumes by 1.6% on average. Its competing phases and elements may have used any of our builds. Put on one zero, their energies agreed within 0.13 meV per atom in nine of ten, but about one magnetic run in fifty ended in another state."}, "notes": ["A learned potential took the relaxation's first steps, and DFT finished it. No distortion of lower symmetry was looked for, except any that an order of spins or orbitals brings, so the crystal may be unstable against one.", "The hull is built from a list of measured and predicted phases of these elements, in the same method. Most of those were relaxed by a learned potential and then loosely by DFT, which in a few left the potential's cell as it was.", "In our tests the cohesive energies of 22 transition metals missed by 0.4 eV per atom on average, and a compound carries its elements' errors in proportion.", "A label such as Zr1 counts that element's sites, in the structure's order.", "The formation energy is relative to hcp Y (ferromagnetic in r²SCAN, unlike the real metal; the moments lower that metal by about 40 meV per Y atom), ω-Zr (lower in r²SCAN than its usual form) and orthorhombic S₈.", "Our list of phases has no other structure of this formula, so none was compared.", "r²SCAN can give a metal moments that are too large, or that the real one lacks, and can choose the wrong order."], "caution": "Some of these results are doubtful; see the notes after them.", "values": {"formation_energy_eV_per_atom": -2.182, "energy_above_hull_meV_per_atom": 91, "cohesive_energy_eV_per_atom": 5.76, "band_gap_eV": 0.0, "states_at_fermi_level_per_eV_per_atom": 0.09, "unenhanced_sommerfeld_coefficient_mJ_per_K2_per_mol_of_atoms": 0.22, "density_g_per_cm3": 3.69, "volume_Å3_per_atom": 24.75, "magnetic_order": "ferromagnetic", "kind_of_order_is_decided_in_this_method": false, "net_moment_μB_per_formula_unit": 1.0, "dimensions_of_bonding": 3, "is_polar": false, "nearest_neighbours_Å": {"Zr–S": 2.58, "Y–S": 2.69}, "neighbours": {"Y": "6 S at 2.69 to 2.81 Å", "Zr1": "6 S at 2.58 Å [ZrS₆ octahedron, angles 87 to 93°]", "Zr2": "6 S at 2.62 Å [ZrS₆ octahedron, angles 85 to 95°]", "S1": "1 Zr at 2.62 Å and 3 Y (1 at 2.72, 1 at 2.76 and 1 at 2.81 Å)", "S2": "1 Zr at 2.58 Å and 3 Y (1 at 2.69, 1 at 2.73 and 1 at 2.80 Å)"}, "shortest_distances_of_other_pairs_Å": {"Y–Zr": 3.87}, "lowest_mixture_of_other_formulas": [{"formula": "Y2S3", "space_group": "Ia-3", "share_of_atoms": 0.75, "formation_energy_eV_per_atom": -2.408, "structure_is_by_analogy": true}, {"formula": "Zr2S3", "space_group": "C2/m", "share_of_atoms": 0.25, "formation_energy_eV_per_atom": -1.866, "structure_is_by_analogy": true}], "energy_above_that_mixture_meV_per_atom": 91}, "structure": {"cell": {"a": 11.348, "c": 13.315}, "sites": [["Y", "18f", 0.052, 0.272, 0.1975], ["Zr", "3a", 0, 0, 0], ["Zr", "3b", 0, 0, 0.5], ["S", "18f", 0.0214, 0.2057, 0.3959], ["S", "18f", 0.0316, 0.1935, 0.8819]], "relaxed_in": "r²SCAN", "before_relaxation": {"source": "a calculated one from the Alexandria database", "space_group": "R-3", "cell": {"a": 11.423, "c": 13.174}, "sites": [["Y", "18f", 0.0517, 0.272, 0.1932], ["Zr", "3a", 0, 0, 0], ["Zr", "3b", 0, 0, 0.5], ["S", "18f", 0.0246, 0.2044, 0.3947], ["S", "18f", 0.0317, 0.1953, 0.884]]}}, "notes_on_the_results": {"notes": ["The states at the Fermi level are averaged over about 0.1 eV. Its bands overlap so little that this average may be what gives it most of them, so they and the Sommerfeld coefficient are only rough.", "Through its 6 S, Y shares edges with 4 Y and 2 Zr, and corners with 4 Y (Y–S–Y 124 to 127°) and 2 Zr. Through its 6 S, each Zr shares edges with 6 Y, and corners with 6 Y.", "The Y₂S₃ in the mixture lies 9 meV per atom below a measured form, which is in space group P2_1/m (COD 4030479).", "The magnetic order is undecided, since the lowest states are too close to rank with confidence.", "A distortion to a lower symmetry strains the crystal by up to 0.2% and shifts atoms by up to 0.05 Å, which is averaged out in the structure that is given. Before that averaging, Zr2 has 6 S (2 at 2.60, 2 at 2.62 and 2 at 2.63 Å).", "Any gap is under 0.05 eV, as the valence and conduction bands touch or nearly do. They are at most 0.02 eV apart.", "Its bands, in r²SCAN, touch or overlap only slightly, and that functional can close a real gap."]}, "run_times": {"relaxation_and_ground_state": ["The learned potential PET-MAD, first guess at the structure, which DFT may not use (20 atoms): 15 s on 4 vCPUs (AMD EPYC).", "r²SCAN single point (20 atoms, 3×3×3 k-mesh, spin-polarised): 20 s on 4 vCPUs (AMD EPYC).", "r²SCAN single point, 21 runs: from 9 s (20 atoms, 108 k-points, light settings) to 3.7 min (40 atoms, 64 k-points, spin-polarised, light settings) on 16 vCPUs (AMD EPYC), summing to 19 min.", "r²SCAN relaxation, 5 runs (spin-polarised): from 22 s (20 atoms, 81 k-points, 4 steps) to 2.1 min (20 atoms, 90 k-points, 7 steps) on 16 vCPUs (AMD EPYC), summing to 6.0 min.", "r²SCAN single point with band energies, 5 runs (20 atoms, 200 k-points, spin-polarised): from 60 s (bands at 38 k-points) to 1.9 min (bands at 223 k-points) on 16 vCPUs (AMD EPYC), summing to 6.4 min.", "Together these used 8.5 vCPU-hours."]}}